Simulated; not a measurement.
{"step": "CH2C* → CH2* + C*", "face": "CsCl-type RuSi(110)", "about": "Part of a network of reactions for the thermal atomic layer deposition of RuSi on itself. The slab was cut from the crystal at rev-vdW-DF2's lattice (a = 2.931 Å), and is 6.3 Å thick, with its lowest 50% of atoms held and Ru and Si outermost. In rev-vdW-DF2 it had the lowest surface energy of 8 endings of 5 low-index faces that aren't polar, each in its smallest cell, at chemical potentials midway between those of the film's equilibria with its two neighbouring solids. In rev-vdW-DF2's tests of this slab with Cl, CO and an adatom, a finer k-mesh than the energies' moved an energy of adsorption by up to 0.03 eV (1.5%), a wider cell (where the site was the same) by 0.02 eV (1.1%), and more held layers by 0.04 eV (2.2%), where the percentages are of those energies' mean size. The film is taken to be this form of the crystal, though it may grow in another, or be amorphous.", "method": "Plane-wave PAW DFT in our DFT code. rev-vdW-DF2 made the structures and vibrations, from starts that learned potentials proposed, and r²SCAN+rVV10, optB88-vdW and RPBE are single points on those structures. optB88-vdW is close kin to rev-vdW-DF2, so their agreement shows little, and RPBE has no dispersion, so it binds large fragments too weakly. A star marks what is adsorbed. Each fragment is alone in its cell on a clean face, where a film that grows is crowded and rough. Energies are electronic, with no zero-point energy unless they say so. The slab is Ru32Si32, with its lowest 32 atoms held, in a cell of 0.97 nm² by 22.5 Å, with a dipole correction. Its k-mesh is 2×2 shifted for structures and 3×3 for energies, which are extrapolated from a Gaussian smearing of 0.2 eV. Each energy had a search for lower electronic states. rev-vdW-DF2's also tested for a magnet, and the other methods have spin only where it found one. Wavenumbers are with the slab held still, so by the reduced mass the stretch of a bond to one of its atoms is too low, by up to about half where that atom is much the lighter. Reactants and products are each at their lowest found, and apart, from runs that aren't among those timed here. Atoms count as bonded within 1.22 times the sum of their covalent radii plus 0.1 Å, and hollows of different stacking aren't told apart.", "search": "The learned potential PET-MAD began 18 scans and 40 guesses with the bonds half made, and refined the lowest, which it also tried at 24 other places. Another learned potential climbed from 32 copies of the lowest tops. DFT tried 3 of the lowest paths, and a lower one may exist. Moves between sites and conformers are taken to be faster than the step. One calculator jumped between all these structures, which is the likely cause of any warning on its trajectory's energy.", "known_errors": ["Against 15 barriers of small molecules on Ru, Rh, Ir and NiAl, derived from measurements (three are those of functionals that match molecular beams, one of them RPBE), the mean absolute error was 0.41 eV (46% of the mean size) in rev-vdW-DF2, 0.50 (55%) in r²SCAN+rVV10, 0.35 (39%) in optB88-vdW and 0.16 (18%) in RPBE. On average rev-vdW-DF2 put the 7 from the gas 0.56 eV (77%) too low, the 5 splittings on the surface 0.29 eV (31%) too low and the 3 recombinations 0.28 eV (22%) too high. In rev-vdW-DF2, 29 differences between them of over 0.2 eV (0.87 on average) were 58% off, and 86% had the right sign. So rev-vdW-DF2 missed our pass mark (0.2 eV and 25%, with differences under 50% off and 85% right in sign). RPBE met it. Trends between faces are barely tested. No measured case had a halogen, a precursor or a large ligand, or was on Mo or a silicide.", "A random 162 steps were searched again on PET-MAD alone, about three times as hard and from another seed. In rev-vdW-DF2 its top was over 0.1 eV lower (about 14% of a typical barrier) in 24, and that much higher in 11. Only 10 of the lower ones were converged saddles that lead to the products, and those were at most 0.5 eV lower.", "As a test of the program alone, VASP made r²SCAN+rVV10 single points on the same structures for 1099 steps of smaller fragments without spin. Its barriers differed from our DFT code's by a mean 0.004 eV (0.6% of their mean size), and by at most 0.03."], "outcome": "The top is a saddle that was converged on DFT's forces, with a negative curvature along its mode. DFT relaxations from its two sides gave the structures before and after it. Those could stop at 0.05 eV/Å, so either may be a shelf and no true minimum.", "top_above_the_reactants_eV": {"rev-vdW-DF2": 2.2, "r²SCAN+rVV10": 2.28, "optB88-vdW": 2.21, "RPBE": 2.28, "range": "0.08 eV, 4% of their mean size (0.08 eV without RPBE)"}, "reaction_energy_eV": {"rev-vdW-DF2": 1.28, "r²SCAN+rVV10": 1.18, "optB88-vdW": 1.31, "RPBE": 1.6, "range": "0.42 eV, 31% of their mean size (0.13 eV without RPBE)", "signs": "agree"}, "rates": {"about": "By transition-state theory, at kT/h over the highest in free energy of the top and the two sides, with no tunnelling, diffusion or count of equivalent paths. Where two fragments meet, a constant is per site, and is to be multiplied by both coverages. The adsorbate's atoms vibrate harmonically on a rigid slab, with imaginary modes and those under 50 cm⁻¹ raised to that, which understates the entropy of what is loosely bound.", "°C": [200, 300, 400], "forward": {"rev-vdW-DF2_zero_point_change_to_the_top_eV": -0.08, "rev-vdW-DF2_prefactor_over_the_top_at_300_°C_per_s": "5.7e+12", "log10_rate_constant_per_s": {"rev-vdW-DF2": [-9.9, -5.9, -3.1], "r²SCAN+rVV10": [-10.7, -6.5, -3.6], "optB88-vdW": [-10.0, -6.0, -3.1], "RPBE": [-10.7, -6.5, -3.6], "range": [0.8, 0.6, 0.5], "range_without_RPBE": [0.8, 0.6, 0.5]}}, "backward": {"rev-vdW-DF2_zero_point_change_to_the_top_eV": 0.02, "rev-vdW-DF2_prefactor_over_the_top_at_300_°C_per_s": "6.0e+12", "log10_rate_constant_per_s": {"rev-vdW-DF2": [2.8, 4.5, 5.8], "r²SCAN+rVV10": [0.9, 3.0, 4.5], "optB88-vdW": [3.0, 4.7, 5.9], "RPBE": [5.3, 6.6, 7.6], "range": [4.4, 3.6, 3.1], "range_without_RPBE": [2.1, 1.7, 1.4]}}}, "in_rev-vdW-DF2": {"apart": {"CH2C*": "C to 2 Ru and 1 Si; C to 1 Ru", "CH2*": "C to 2 Ru and 1 Si; H to 1 Ru", "C*": "C to 3 Ru and 2 Si"}, "along_the_path": {"before": {"eV_against_the_top_on_the_structures_mesh": -2.23, "parting_C1–C2_Å": 1.4, "bonded": "C to 2 Ru and 1 Si; C to 1 Ru"}, "top": {"eV_against_the_top_on_the_structures_mesh": 0.0, "parting_C1–C2_Å": 2.05, "bonded": "C to 2 Ru and 1 Si; C to 1 Ru and 1 Si"}, "after": {"eV_against_the_top_on_the_structures_mesh": -0.63, "parting_C1–C2_Å": 2.86, "bonded": "C to 2 Ru and 1 Si (×2); H to 1 Ru"}}, "at_the_top": {"bonds_to_the_slab_Å": {"C1–Si(s)": [1.84], "C1–Ru(s)": [1.98, 2.0], "C2–Si(s)": [1.93], "C2–Ru(s)": [2.25]}, "own_bonds_Å": {"C2–H3": 1.1, "C2–H4": 1.1}, "bader_charge_e": -1.73, "bader_charges_e": {"C1": -1.08, "C2": -0.78, "H3": 0.06, "H4": 0.08}, "work_function_eV": {"clean": 5.14, "with_it": 4.87}, "d_band_centre_of_the_bonded_atoms_when_clean_eV": -1.33, "largest_move_of_a_slab_atom_Å": 0.37, "wavenumbers_cm-1": "320i 305 401 497 531 589 652 784 837 1317 2967 3031", "structure_Å": "C1 0.00 0.00 0.88; C2 -1.33 -1.34 1.69; H3 -1.00 -2.17 2.33; H4 -1.53 -0.45 2.31; Si(s) -1.22 1.03 -0.02; Ru(s) 1.63 0.64 -0.07; Ru(s) -0.02 -1.72 -0.10; Si(s) -2.63 -1.55 0.28"}}, "run_times": ["a search for a fragment's poses with the learned potential PET-MAD (68 atoms): 182 s on 16 vCPUs (Intel Xeon).", "a search for a step's saddles with the learned potential PET-MAD (68 atoms): 642 s on 16 vCPUs (AMD EPYC).", "rev-vdW-DF2 search for a saddle and its ends in our DFT code, with the learned potential PET-MAD choosing the steps (68 atoms): 436 s on 16 vCPUs (AMD EPYC).", "rev-vdW-DF2 relaxation of a slab in our DFT code (64 atoms): 22 s on 16 vCPUs (AMD EPYC).", "rev-vdW-DF2 single point on a slab in our DFT code, with a search for lower electronic states, 3 runs (64 to 68 atoms): 13 to 142 s each on 16 vCPUs (AMD EPYC).", "r²SCAN+rVV10 single point on a slab in our DFT code, with a search for lower electronic states, 2 runs (64 to 68 atoms): 57 to 110 s each on 16 vCPUs (AMD EPYC).", "optB88-vdW single point on a slab in our DFT code, with a search for lower electronic states, 2 runs (64 to 68 atoms): 25 to 27 s each on 16 vCPUs (AMD EPYC).", "RPBE single point on a slab in our DFT code, with a search for lower electronic states, 2 runs (64 to 68 atoms): 15 to 21 s each on 16 vCPUs (AMD EPYC).", "searches for saddles and their ends with a learned potential, and not DFT (68 atoms): 24 s on one shared H100.", "rev-vdW-DF2 force constants of an adsorbate by finite differences in our DFT code (68 atoms): 176 s on 16 vCPUs (AMD EPYC)."]}